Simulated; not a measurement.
{"formula": "KNaTeCl6", "space_group": "P312", "property": "band gap", "method": {"name": "HSE06, without phonons or spin–orbit coupling, but for the values that name the coupling", "program": "dft", "known_error": "In our tests on 150 semiconductors to which it gave 1 to 4 eV, HSE06 missed the measured gap by 0.3 eV on average, and was up to about 1 eV too narrow in ionic ones."}, "notes": ["HSE06's band edges were sought on its k-mesh, at points where the ground state's bands lie at or near their edges, and where its own levels pointed to a narrower gap. So a place that symmetry doesn't fix is usually taken from those bands, and is only rough.", "The change that spin–orbit coupling makes to the gap is from HSE06 made self-consistent with it.", "In our tests on 16 gaps under 4 eV, HSE06 with the coupling was 0.2 eV narrower than measured on average, and it can be 1 eV narrower in an ionic crystal.", "Coordinates of k are in the reciprocal axes of the conventional cell."], "structure": {"cell": {"a": 6.933, "c": 6.478}, "sites": [["K", "1a", 0, 0, 0], ["Na", "1d", "1/3", "2/3", 0.5], ["Te", "1f", "2/3", "1/3", 0.5], ["Cl", "6l", 0.3772, 0.0222, 0.7282]], "relaxed_in": "r²SCAN+rVV10", "starting_structure": "a calculated one from the Alexandria database"}, "values": {"band_gap_eV": 3.82, "gap_type": "indirect", "valence_top_at": "A", "conduction_bottom_at": "near k = (0.33, 0.33, 0.24)", "least_direct_gap_eV": 3.87, "least_direct_gap_at": "near k = (0.33, 0.33, 0.24)", "band_gap_with_spin_orbit_eV": 3.43, "least_direct_gap_with_spin_orbit_eV": 3.48}, "ground_state": {"method": "r²SCAN+rVV10", "program": "dft", "energy_above_hull_meV_per_atom": 28, "band_gap_eV": 3.28, "band_gap_with_spin_orbit_eV": 2.91, "magnetic_order": "none"}, "run_times": {"this_property": ["HSE06 single point with band energies, 2 runs (9 atoms, 3×3×3 k-mesh): 16 s (bands at 2 k-points) and 22 s (bands at 6 k-points) on 16 vCPUs (Intel Xeon).", "HSE06+SOC single point with band energies (9 atoms, 3×3×3 k-mesh, bands at 2 k-points): 2.2 min on 16 vCPUs (Intel Xeon).", "Together these used 45 vCPU-minutes."]}}